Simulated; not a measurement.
{"formula": "La2O2(SeO3)", "space_group": "Pc", "property": "relaxed structure and formation energy", "method": {"name": "r²SCAN", "program": "dft", "known_error": "On oxides and halides in our tests, it missed measured formation enthalpies by 0.07 eV per atom and volumes by 1% on average. Its competing phases and elements may have used one too. Put on one zero, their energies agreed within 0.13 meV per atom in nine of ten, but about one magnetic run in fifty ended in another state."}, "notes": ["A learned potential took the relaxation's first steps, and DFT finished it. No distortion of lower symmetry was looked for, except any that an order of spins or orbitals brings, so the crystal may be unstable against one.", "The hull is built from a list of measured and predicted phases of these elements, in the same method. Most of those were relaxed by a learned potential and then loosely by DFT, which in a few left the potential's cell as it was.", "A label such as La1 counts that element's sites, in the structure's order.", "The formation energy is relative to double hcp La, trigonal Se and O₂ molecules.", "The gap in r²SCAN is typically 20 to 30% too narrow, by our tests."], "structure": {"cell": {"a": 8.858, "b": 11.278, "c": 5.719, "beta": 108.39}, "sites": [["La", "2a", 0, 0.1097, 0], ["La", "2a", 0.338, 0.1154, 0.6548], ["La", "2a", 0.6402, 0.3838, 0.8163], ["La", "2a", 0.6615, 0.111, 0.3373], ["Se", "2a", 0.3237, 0.3697, 0.1417], ["Se", "2a", 0.9628, 0.3645, 0.4531], ["O", "2a", 0.0286, 0.2518, 0.6532], ["O", "2a", 0.1654, 0.0007, 0.8298], ["O", "2a", 0.2466, 0.261, 0.2734], ["O", "2a", 0.4498, 0.2902, 0.0253], ["O", "2a", 0.4567, 0.4427, 0.3846], ["O", "2a", 0.4938, 0.0119, 0.9921], ["O", "2a", 0.6073, 0.2129, 0.6736], ["O", "2a", 0.8197, 0.4312, 0.5529], ["O", "2a", 0.8339, 0.0018, 0.1665], ["O", "2a", 0.8457, 0.2883, 0.1967]], "relaxed_in": "r²SCAN", "before_relaxation": {"source": "a guess, made by putting other elements into another crystal's structure, and relaxing or resizing it with learned potentials", "space_group": "Pc", "cell": {"a": 8.86, "b": 11.302, "c": 5.721, "beta": 108.62}, "sites": [["La", "2a", 0, 0.1088, 0], ["La", "2a", 0.3379, 0.1148, 0.6513], ["La", "2a", 0.6361, 0.3843, 0.8095], ["La", "2a", 0.6612, 0.1107, 0.34], ["Se", "2a", 0.3203, 0.369, 0.1366], ["Se", "2a", 0.9587, 0.3634, 0.4495], ["O", "2a", 0.0223, 0.2486, 0.6454], ["O", "2a", 0.1652, 0.0017, 0.8287], ["O", "2a", 0.2436, 0.2614, 0.2716], ["O", "2a", 0.4481, 0.2903, 0.0229], ["O", "2a", 0.4524, 0.4446, 0.3779], ["O", "2a", 0.4942, 0.0139, 0.9935], ["O", "2a", 0.5948, 0.2153, 0.6577], ["O", "2a", 0.8175, 0.4298, 0.5538], ["O", "2a", 0.8334, 0.0025, 0.1685], ["O", "2a", 0.8392, 0.2903, 0.1895]]}}, "values": {"formation_energy_eV_per_atom": -2.748, "energy_above_hull_meV_per_atom": 8, "cohesive_energy_eV_per_atom": 5.82, "band_gap_eV": 4.0, "gap_is_direct": false, "least_direct_gap_eV": 4.04, "density_g_per_cm3": 5.35, "volume_Å3_per_atom": 16.94, "magnetic_order": "none", "dimensions_of_bonding": 3, "is_polar": true, "nearest_neighbours_Å": {"Se–O": 1.69, "La–O": 2.08}, "neighbours": {"La1": "7 O at 2.33 to 2.86 Å [1 more O at 3.58 Å]", "La2": "8 O at 2.30 to 3.14 Å", "La3": "7 O (1 at 2.08 and 6 at 2.57 to 2.71 Å)", "La4": "7 O (5 at 2.35 to 2.42 and 2 at 2.85 to 2.95 Å) [1 more O at 3.56 Å]", "Se1 and Se2": "3 O at 1.69 to 1.73 Å [SeO₃ trigonal pyramid]", "O1": "1 Se at 1.69 Å and 2 La at 2.62 and 3.14 Å", "O2 and O9": "4 La at 2.33 to 2.45 Å", "O3, O5 and O8": "1 Se at 1.69 to 1.72 Å and 2 La at 2.57 to 2.82 Å", "O4 and O10": "1 Se at 1.72 to 1.73 Å and 3 La at 2.58 to 2.95 Å", "O6": "4 La at 2.30 to 2.40 Å", "O7": "3 La (1 at 2.08, 1 at 2.42 and 1 at 2.60 Å)"}, "shortest_distances_of_other_pairs_Å": {"La–La": 3.73}, "lowest_mixture_of_other_formulas": [{"formula": "La2(SeO3)3", "space_group": "Pnma", "share_of_atoms": 0.583, "formation_energy_eV_per_atom": -2.044, "structure_is_from": "the Materials Project"}, {"formula": "La2O3", "space_group": "P-3m1", "share_of_atoms": 0.417, "formation_energy_eV_per_atom": -3.683, "structure_is_from": "the Materials Project"}], "energy_above_that_mixture_meV_per_atom": -21}, "notes_on_the_results": {"notes": ["Through its 7 to 8 O, each La shares edges with 4 to 9 La, and corners with 0 to 2 La and 2 to 6 Se. Through its 3 O, each Se shares corners with 7 La.", "The crystal lies 8 meV per atom above another structure of this formula, one from our own calculations in space group Cmc2_1. That structure has a formation energy of −2.755 eV per atom and 16.2 Å³ per atom, and is listed with 16 atoms in its primitive cell. On its own mesh of k-points, that structure's gap is 4.3 eV in r²SCAN.", "The relaxed crystal is itself among the listed phases, one built by analogy with a form of Bi₂SeO₅.", "No moments survive from a start with parallel spins.", "The band gap is indirect, from Γ to a point near k = (0.64, 0.48, −0.33). The least direct gap lies at a point near k = (0.68, 0.46, −0.38). Here k is in the reciprocal axes of the conventional cell."]}, "run_times": {"relaxation_and_ground_state": ["The learned potential PET-MAD, first guess at the structure, which DFT may not use (32 atoms): 17 s on 4 vCPUs (AMD EPYC).", "r²SCAN single point, 2 runs (32 atoms): 36 s (24 k-points, spin-polarised) and 41 s (80 k-points) on 16 vCPUs (AMD EPYC).", "r²SCAN relaxation (32 atoms, 24 k-points, 10 steps): 57 s on 16 vCPUs (AMD EPYC).", "r²SCAN single point with band energies, 3 runs (32 atoms, 24 k-points): from 30 s (bands at 17 k-points) to 74 s (bands at 75 k-points) on 16 vCPUs (AMD EPYC), summing to 2.4 min.", "Together these used 75 vCPU-minutes."]}}